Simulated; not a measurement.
{"formula": "LaRu2Sb2", "space_group": "P4/nmm", "property": "orbital make-up of the electronic states", "method": {"name": "r²SCAN, with Löwdin's projections of the states", "program": "our DFT code", "known_error": "In our tests on 61 crystals, our DFT code and VASP agreed within 0.05 eV on a centre and 1 point on a share nine times in ten, but another choice of orbitals often changes a share by 10 to 60% of itself, and typically moves a centre by 0.1 eV, or by 0.3 for an early metal's d and 0.7 for a metal's p."}, "notes": ["Our DFT code projects the states on free atoms' orbitals, made orthogonal by Löwdin's method, and our own script averages over energy, so counts and shares are approximate.", "A shell's centre is the mean energy of the middle 80% of its filled states, over all its element's atoms, and its marks are the means around their 10% and 90% points. Its count includes its share of the bonds, so a formally empty shell has one too.", "Energies are from the Fermi level, and states are counted down to −12 eV, or −17 for La 5d, Sb 5s and Sb 5p. A shell may have gaps between its marks, so its centre is a mean and needn't be a level. Weight in a distant band can pull a mark far out, and the centre too.", "Densities of states are of both spins, and are converged to about 5%, except beside narrow peaks and in dips. Those at the Fermi level are averaged over about 0.1 eV, so beside a steep edge they take in its tail.", "The rest of the states lies in shells that aren't named, such as most elements' outer s, or in no orbital, as between the atoms. Most metals' empty p shells aren't projected on, so their neighbours' counts and shares take in part of that weight.", "The d shell of La is wide enough to take in part of the neighbours' states, so its weight in the filled states and at the Fermi level can be too high.", "The f shell of La is empty in the free atom, so its count is mixed in from other states, and its weight in the filled states and at the Fermi level depends much on the projection.", "These states are calculated without spin–orbit coupling, which would split Sb 5p."], "structure": {"origin_choice": 2, "cell": {"a": 4.569, "c": 10.368}, "sites": [["La", "2c", 0.25, 0.25, 0.2491], ["Ru", "2a", 0.75, 0.25, 0], ["Ru", "2c", 0.25, 0.25, 0.624], ["Sb", "2b", 0.75, 0.25, 0.5], ["Sb", "2c", 0.25, 0.25, 0.8732]], "relaxed_in": "r²SCAN", "starting_structure": "a calculated one from the Open Quantum Materials Database"}, "values": {"filled_shells": {"La 5d": {"electrons_per_atom": 2.1, "centre_eV": -2.37, "lower_mark_eV": null, "upper_mark_eV": -0.3}, "La 4f": {"electrons_per_atom": 0.2, "centre_eV": -1.54, "lower_mark_eV": -4.6, "upper_mark_eV": -0.2}, "Ru 4d": {"electrons_per_atom": 7.6, "centre_eV": -2.05, "lower_mark_eV": -4.4, "upper_mark_eV": -0.7}, "Sb 5s": {"electrons_per_atom": 1.4, "centre_eV": -10.12, "lower_mark_eV": -11.2, "upper_mark_eV": -6.7}, "Sb 5p": {"electrons_per_atom": 3.2, "centre_eV": -3.8, "lower_mark_eV": -5.5, "upper_mark_eV": -1.2}}, "states_at_the_fermi_level_per_eV_per_atom": 0.6, "mean_states_per_eV_per_atom_in_ranges_from_the_fermi_level": {"−1.5 to 0 eV": 1.08, "−0.3 to 0 eV": 0.6, "0 to 0.3 eV": 0.53, "0 to 1.5 eV": 0.54}, "shares_at_the_fermi_level_percent": {"Ru 4d": 46, "La 5d": 21, "Sb 5p": 20, "La 4f": 3, "Sb 5s": 3, "the rest": 7}, "states_at_the_fermi_level_per_eV_per_atom_of_its_element": {"La 5d": 0.64, "La 4f": 0.097, "Ru 4d": 0.69, "Sb 5s": 0.045, "Sb 5p": 0.29}}, "ground_state": {"method": "r²SCAN", "program": "our DFT code", "energy_above_hull_meV_per_atom": 93, "magnetic_order": "none"}, "notes_on_the_results": {"notes": ["Part of La 5d lies far down, among the s bands, which pull its lower mark down to −7.5 eV, so that isn't given as a value.", "Within 1.5 eV of the Fermi level the density of states, per eV and atom and averaged over about 0.1 eV, is highest (2.17) at −1.45 eV. It stays above half of that from −2.03 to −1.07 eV, which reaches beyond those 1.5 eV. Within 1.5 eV of the Fermi level it is lowest (0.40) at the upper end of that range."]}, "run_times": {"this_property": ["Our DFT code, r²SCAN single point with density of states (10 atoms, 256 k-points, 1,575-point k-mesh for the density of states): 25 s on 16 vCPUs (AMD EPYC)."]}}